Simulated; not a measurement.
{"material": "amorphous SiO₂/largely crystalline HfO₂ with an oxide layer of 50% Al and 50% Ta", "family": "dipole layers between amorphous silica and largely crystalline hafnia", "design": {"dopant": "Ta", "codopant": "Al", "share": 50}, "added_cations_1e14_per_cm2": {"Al": 3.63, "Ta": 3.63}, "method": "Learned potentials made this structure. NEP89 quenched the two films, and PET-MAD relaxed them, and then, with every mass set to 25 u, melted the middle of the stack at 5000 K, held it at 3200 K for 4.5 ps, cooled it to 1400 K in 9 ps and then to 100 K, and relaxed it. r²SCAN at 500 eV (PAW, Γ point, dipole correction) then relaxed it for up to 12 steps, towards 0.12 eV/Å. Atoms tagged 0 stayed where the potentials put them, and those tagged 2 moved as one body. The undoped stacks' and crystalline oxides' values were calculated beforehand in the DFT code, with the same PAW files. A threshold shift is the vacuum step of a blank, which is the same stack with a layer of HfO₂, less this stack's.", "check_against_measurements": "This method missed its check: for six elements, differences between mean shifts were 0.32 V off, where 0.25 was allowed and predicting no change gives 0.44. That supports a large change's direction, and not its size. The other quantities are unchecked. Measured with Al alone, in other stacks: +40 mV for each 10¹⁴/cm² (Suarez-Segovia et al., IEEE Electron Device Letters), and +0.12 V for 0.56 nm of its oxide (Zheng et al., IEEE Transactions on Electron Devices, 2022).", "limits": "There is no silicon channel, gate metal or fixed charge, and the layer was put at the interface by hand. The potentials have no explicit long-range electrostatics. PET-MAD's energies favour large dipoles more than r²SCAN's do, so it probably exaggerates differences between layers. The slab's free faces can set its gap. The melt's height is fixed by an assumed volume for each oxide, which the added thickness mostly repeats.", "note": "This is one small glass. Its step scatters from glass to glass by 0.6 to 1.2 V, depending on the layer, so only the mean of many is a prediction. A state's shares are as the DFT code divides it among the atoms, and another division would give other shares.", "zero_of_the_shifts": "The blank only adds HfO₂ to HfO₂, which should shift nothing, yet its vacuum step lies 0.26 ± 0.05 V from that of the stack with no layer, for an unknown cause. So the zero of these shifts is unsure by about that much, and those from the blank were mostly more negative than the measured ones.", "threshold_shift_of_all_cells_V": {"mean": 0.101, "standard_error": 0.066, "cells": 125, "mean_from_the_stack_with_no_layer": 0.368}, "r2SCAN": {"vacuum_step_hafnia_less_silica_eV": -1.375, "slab_gap_eV": 4.057, "highest_filled_state_shares": {"O": 0.95, "Si": 0.03, "Hf": 0.0, "Ta": 0.0, "Al": 0.01}, "lowest_empty_state_shares": {"O": 0.33, "Si": 0.01, "Hf": 0.11, "Ta": 0.55, "Al": 0.0}, "threshold_shift_V": -0.214, "largest_force_left_eV_per_angstrom": 0.246, "dopants": {"Al": {"effective_coordination_number": 3.85, "oxygen_bond_angstrom": 1.764, "share_of_its_oxygens_on_Si": 0.38, "share_of_its_oxygens_on_Hf": 0.44}, "Ta": {"effective_coordination_number": 4.56, "oxygen_bond_angstrom": 1.905, "share_of_its_oxygens_on_Si": 0.12, "share_of_its_oxygens_on_Hf": 0.59}}, "Si_O_Si_bridges": 44, "oxygens_on_one_Si": 8, "O_O_bonds": 0}, "structure_from_the_learned_potentials": {"cell_angstrom": [10.5, 10.5, 29.0], "elements": "O Si O O Si O O O O O O O Si Si O O Si Si O O Si O O O O O O Si Si O Si Si O Si Si Si O Si O O O Si Si O O O O O Si Si O O Si Si O O O O O O Si O O O O Si O O O O Si O O O O Hf O O Hf O O O O O O O Hf O O O O O O Hf O O O O Hf O O O Hf Hf O O Hf Hf O O O O O O O O Hf O Hf O Hf Hf O Hf O Hf O Hf O Hf Hf O Hf O O Hf O Hf Hf O O Hf O Hf O O O O O Ta Al Ta Ta O O O O Al O O O Ta O Al Al O O O", "tags": "111010100010011100000100100111111011000101011111000100100001010010110010122222112211112221212122112212111122211111121222122221212111212122211211111111111111111111111111", "positions_angstrom": [[4.166, 4.116, 10.498], [2.226, 8.119, 12.071], [1.1, 0.104, 10.82], [10.174, 3.996, 5.164], [5.85, 1.765, 11.638], [6.128, 1.006, 5.642], [7.279, 1.188, 12.081], [4.032, 7.667, 8.265], [0.287, 7.834, 7.48], [8.171, 8.088, 7.829], [4.689, 1.087, 12.597], [9.475, 1.37, 5.555], [5.433, 10.312, 6.536], [3.002, 4.203, 9.442], [10.042, 8.56, 9.766], [9.122, 10.096, 11.531], [9.619, 8.668, 8.23], [2.504, 10.096, 6.798], [2.319, 4.42, 5.542], [2.261, 8.677, 5.996], [0.765, 8.012, 5.935], [5.241, 6.216, 11.398], [1.303, 0.606, 6.425], [10.314, 9.224, 5.325], [6.942, 7.126, 9.844], [5.412, 8.695, 6.218], [7.575, 3.194, 5.466], [1.616, 5.431, 13.415], [4.125, 10.309, 13.525], [5.52, 1.459, 10.064], [5.849, 7.67, 10.897], [8.586, 1.066, 11.132], [10.058, 4.287, 9.813], [4.936, 7.294, 6.961], [5.131, 4.646, 11.716], [0.897, 4.448, 10.637], [6.409, 2.52, 7.768], [6.594, 1.3, 8.829], [6.242, 6.45, 7.408], [1.946, 5.379, 9.792], [8.523, 5.543, 8.388], [0.008, 9.428, 11.063], [10.264, 0.127, 6.209], [8.031, 1.169, 9.561], [0.746, 4.76, 12.18], [3.144, 9.313, 12.671], [4.795, 4.553, 13.304], [6.581, 8.367, 12.091], [9.132, 2.937, 5.872], [0.816, 5.0, 5.796], [6.099, 10.469, 8.019], [2.408, 8.08, 10.438], [6.217, 2.586, 6.143], [9.75, 4.507, 8.262], [2.507, 6.648, 12.743], [9.269, 3.171, 7.476], [0.504, 5.069, 7.394], [4.152, 6.164, 6.085], [0.719, 6.55, 5.232], [4.8, 8.791, 10.269], [3.755, 4.588, 6.315], [2.473, 4.207, 14.119], [2.544, 9.824, 8.39], [3.454, 4.271, 7.879], [5.324, 4.946, 16.246], [7.463, 6.754, 8.401], [6.159, 3.387, 11.689], [9.779, 2.116, 11.355], [3.888, 0.28, 6.395], [4.923, 3.544, 5.817], [3.418, 8.7, 9.346], [9.679, 10.195, 7.672], [8.953, 7.76, 20.157], [2.651, 2.499, 21.816], [10.426, 2.491, 22.011], [4.056, 7.74, 22.306], [2.684, 0.742, 23.767], [7.935, 0.743, 23.767], [10.317, 4.418, 17.413], [4.328, 2.466, 18.287], [10.419, 5.987, 22.015], [7.929, 4.242, 23.782], [1.3, 7.578, 19.759], [9.048, 4.263, 20.235], [3.239, 0.462, 14.782], [1.513, 4.12, 18.934], [9.302, 4.238, 22.306], [2.68, 4.239, 23.777], [0.245, 0.736, 23.826], [1.06, 6.241, 17.345], [2.643, 5.985, 21.819], [4.053, 6.181, 18.4], [7.893, 5.985, 21.821], [7.866, 5.906, 19.762], [7.902, 2.501, 21.821], [10.426, 9.486, 22.007], [6.676, 0.856, 19.238], [3.77, 7.906, 20.225], [1.393, 2.49, 23.399], [7.932, 7.738, 23.772], [1.233, 9.418, 18.007], [5.491, 7.745, 23.836], [2.639, 9.786, 16.398], [10.367, 0.718, 17.992], [1.409, 0.968, 16.471], [1.413, 1.008, 19.364], [4.056, 4.242, 22.306], [6.644, 2.493, 23.403], [5.172, 9.49, 22.014], [0.386, 3.368, 15.784], [9.097, 0.816, 20.148], [6.533, 4.213, 20.074], [3.867, 9.216, 17.993], [3.794, 4.278, 20.155], [8.027, 9.158, 14.364], [0.241, 7.739, 23.831], [5.27, 4.365, 18.569], [5.495, 0.742, 23.829], [9.307, 7.736, 22.303], [5.488, 4.242, 23.835], [7.655, 9.643, 19.74], [4.061, 0.744, 22.302], [2.68, 7.738, 23.774], [6.639, 5.991, 23.406], [5.177, 2.494, 22.013], [7.994, 2.576, 19.647], [5.169, 5.993, 22.02], [2.522, 9.542, 19.695], [2.65, 9.489, 21.818], [2.409, 5.868, 19.546], [10.28, 7.757, 18.42], [1.823, 3.044, 10.334], [1.392, 9.486, 23.398], [3.169, 2.957, 16.036], [7.902, 9.489, 21.819], [2.793, 2.419, 19.667], [0.238, 4.237, 23.832], [9.312, 0.738, 22.301], [6.642, 9.49, 23.4], [3.749, 0.644, 20.215], [10.017, 8.135, 16.336], [1.388, 5.986, 23.403], [6.636, 5.824, 18.138], [5.926, 1.47, 17.306], [8.688, 5.012, 16.171], [9.095, 9.535, 18.303], [5.22, 9.406, 14.263], [0.631, 8.435, 12.206], [9.604, 2.62, 18.211], [4.52, 3.794, 15.009], [4.785, 7.816, 18.783], [1.686, 2.32, 15.013], [8.404, 9.423, 16.109], [2.183, 8.221, 15.489], [6.798, 10.307, 16.741], [9.356, 5.955, 18.435], [0.61, 6.033, 14.489], [6.56, 8.373, 13.785], [1.377, 1.863, 13.218], [5.616, 2.354, 15.407], [6.375, 8.16, 19.391], [7.153, 6.046, 16.185], [7.552, 7.733, 16.817], [0.856, 7.136, 15.762], [0.958, 1.679, 11.503], [6.654, 6.736, 14.527], [6.918, 3.048, 17.855], [9.427, 0.492, 16.218]]}, "structure_after_r2SCAN": {"cell_angstrom": [10.5, 10.5, 29.0], "elements": "O Si O O Si O O O O O O O Si Si O O Si Si O O Si O O O O O O Si Si O Si Si O Si Si Si O Si O O O Si Si O O O O O Si Si O O Si Si O O O O O O Si O O O O Si O O O O Si O O O O Hf O O Hf O O O O O O O Hf O O O O O O Hf O O O O Hf O O O Hf Hf O O Hf Hf O O O O O O O O Hf O Hf O Hf Hf O Hf O Hf O Hf O Hf Hf O Hf O O Hf O Hf Hf O O Hf O Hf O O O O O Ta Al Ta Ta O O O O Al O O O Ta O Al Al O O O", "tags": "111010100010011100000100100111111011000101011111000100100001010010110010122222112211112221212122112212111122211111121222122221212111212122211211111111111111111111111111", "positions_angstrom": [[4.276, 4.433, 10.322], [2.237, 8.526, 12.07], [1.029, 0.416, 10.767], [10.174, 3.996, 5.164], [5.851, 2.054, 11.604], [6.128, 1.006, 5.642], [7.257, 1.444, 12.073], [4.032, 7.667, 8.265], [0.287, 7.834, 7.48], [8.171, 8.088, 7.829], [4.654, 1.482, 12.555], [9.475, 1.37, 5.555], [5.433, 10.312, 6.536], [2.997, 4.393, 9.42], [10.05, 8.706, 9.776], [9.101, 10.306, 11.531], [9.619, 8.668, 8.23], [2.504, 10.096, 6.798], [2.319, 4.42, 5.542], [2.261, 8.677, 5.996], [0.765, 8.012, 5.935], [5.235, 6.497, 11.508], [1.303, 0.606, 6.425], [10.314, 9.224, 5.325], [6.919, 7.074, 9.837], [5.412, 8.695, 6.218], [7.575, 3.194, 5.466], [1.419, 6.077, 13.426], [4.141, 10.677, 13.446], [5.544, 1.616, 10.056], [5.912, 7.839, 10.834], [8.549, 1.26, 11.121], [10.132, 4.441, 9.817], [4.936, 7.294, 6.961], [5.108, 4.905, 11.624], [0.939, 4.806, 10.632], [6.409, 2.52, 7.768], [6.594, 1.3, 8.829], [6.242, 6.45, 7.408], [1.996, 5.64, 9.711], [8.523, 5.543, 8.388], [-0.018, 9.688, 11.009], [10.264, 0.127, 6.209], [8.035, 1.221, 9.543], [0.731, 5.324, 12.12], [3.086, 9.804, 12.551], [4.422, 4.707, 13.066], [6.783, 8.653, 11.842], [9.132, 2.937, 5.872], [0.816, 5.0, 5.796], [6.099, 10.469, 8.019], [2.45, 8.262, 10.474], [6.217, 2.586, 6.143], [9.75, 4.507, 8.262], [2.519, 7.143, 12.886], [9.269, 3.171, 7.476], [0.504, 5.069, 7.394], [4.152, 6.164, 6.085], [0.719, 6.55, 5.232], [4.851, 8.92, 10.182], [3.755, 4.588, 6.315], [2.191, 4.895, 14.272], [2.544, 9.824, 8.39], [3.454, 4.271, 7.879], [4.953, 5.654, 16.059], [7.463, 6.754, 8.401], [6.173, 3.679, 11.663], [9.699, 2.351, 11.328], [3.888, 0.28, 6.395], [4.923, 3.544, 5.817], [3.451, 8.752, 9.32], [9.679, 10.195, 7.672], [8.545, 8.67, 20.03], [2.174, 3.394, 21.675], [9.948, 3.386, 21.87], [3.578, 8.636, 22.165], [2.206, 1.637, 23.626], [7.458, 1.638, 23.626], [9.886, 5.189, 17.503], [3.877, 3.344, 18.153], [9.942, 6.882, 21.874], [7.452, 5.137, 23.64], [0.902, 8.451, 19.684], [8.611, 5.119, 20.042], [3.366, 0.742, 14.774], [1.056, 4.95, 18.892], [8.825, 5.133, 22.165], [2.202, 5.134, 23.635], [-0.233, 1.631, 23.684], [0.719, 7.046, 17.357], [2.166, 6.88, 21.678], [3.665, 7.048, 18.243], [7.415, 6.88, 21.68], [7.397, 6.831, 19.603], [7.425, 3.396, 21.679], [9.949, 10.381, 21.866], [6.212, 1.63, 19.097], [3.369, 8.78, 20.077], [0.916, 3.385, 23.257], [7.455, 8.634, 23.63], [0.839, 10.246, 17.915], [5.014, 8.64, 23.695], [2.318, 10.461, 16.242], [9.994, 1.519, 17.724], [1.064, 1.615, 16.193], [1.011, 1.912, 19.111], [3.578, 5.137, 22.164], [6.167, 3.388, 23.262], [4.695, 10.385, 21.873], [0.142, 4.172, 15.93], [8.602, 1.645, 20.055], [6.092, 5.102, 19.962], [3.531, 10.072, 17.882], [3.35, 5.178, 20.007], [7.936, 9.767, 14.184], [-0.236, 8.634, 23.69], [4.853, 5.195, 18.446], [5.018, 1.637, 23.687], [8.83, 8.632, 22.162], [5.011, 5.137, 23.694], [7.273, 10.482, 19.598], [3.584, 1.639, 22.161], [2.203, 8.634, 23.632], [6.162, 6.886, 23.265], [4.699, 3.389, 21.872], [7.54, 3.417, 19.519], [4.691, 6.888, 21.879], [2.127, 10.423, 19.556], [2.172, 10.384, 21.677], [1.99, 6.757, 19.359], [9.91, 8.621, 18.333], [1.87, 3.365, 10.44], [0.915, 10.381, 23.257], [3.008, 3.215, 15.764], [7.424, 10.384, 21.678], [2.353, 3.308, 19.536], [-0.239, 5.132, 23.691], [8.835, 1.633, 22.16], [6.165, 10.386, 23.259], [3.303, 1.531, 20.086], [9.684, 8.884, 16.245], [0.911, 6.881, 23.261], [6.235, 6.61, 17.97], [5.476, 2.2, 17.207], [8.366, 5.711, 16.137], [8.703, 10.384, 18.128], [5.256, 9.696, 13.975], [0.637, 8.772, 12.186], [9.134, 3.364, 18.103], [4.264, 4.361, 14.882], [4.409, 8.654, 18.657], [1.309, 3.103, 14.954], [8.046, 10.17, 15.936], [1.868, 8.843, 15.44], [6.448, 11.1, 16.566], [8.926, 6.862, 18.323], [0.328, 6.713, 14.392], [6.643, 8.785, 13.524], [1.216, 2.435, 13.2], [5.502, 3.085, 15.312], [6.025, 8.897, 19.272], [6.825, 6.71, 16.026], [7.137, 8.467, 16.538], [0.499, 7.823, 15.698], [0.885, 1.985, 11.496], [6.581, 7.166, 14.255], [6.442, 3.819, 17.774], [9.08, 1.252, 15.978]]}, "run_times": ["melt and quench of 2 cells with the learned potential PET-MAD, 64 runs (168 atoms): 2,241 to 5,120 s each on 4 vCPUs (AMD EPYC, Intel Xeon).", "r²SCAN relaxation, 128 runs (168 atoms): 85 to 1,260 s each on 16 vCPUs (AMD EPYC, Intel Xeon).", "HSE06 single point, 3 runs (168 atoms): 426 to 1,190 s each on 16 vCPUs (AMD EPYC, Intel Xeon)."]}